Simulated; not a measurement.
{"formula": "Na2AgHgF8", "space_group": "P-1", "property": "band gap", "method": {"name": "HSE06, without phonons or spin–orbit coupling, but for the values that name the coupling", "program": "dft", "known_error": "We have no test on such magnets, and in our tests on 44 magnetic insulators of 3d metals HSE06 missed the measured gap by 0.7 eV on average."}, "notes": ["The least direct gap is taken within one spin.", "HSE06's band edges were sought on its k-mesh, at points where the ground state's bands lie at or near their edges, and where its own levels pointed to a narrower gap. So a place that symmetry doesn't fix is usually taken from those bands, and is only rough.", "That is with the moments along c, and is only an estimate, since a magnet's band edges may be other states in the two methods.", "Coordinates of k are in the reciprocal axes of the conventional cell.", "The remaining notes are on the crystal's structure and ground state.", "r²SCAN can choose the wrong magnetic order, or give one to a crystal that really has none."], "caution": "The crystal's structure or ground state is in some doubt; see the notes after the results.", "values": {"band_gap_eV": 2.25, "gap_type": "between opposite spins", "valence_top_at": "zone-boundary point k = (0.5, 0, 0.5)", "conduction_bottom_at": "near k = (0.23, 0.32, 0.39)", "least_direct_gap_eV": 2.94, "least_direct_gap_at": "zone-boundary point k = (0.5, 0.5, 0.5)", "band_gap_with_spin_orbit_eV": 2.22, "sizes_of_the_largest_moments_within_atomic_spheres_μB": {"Hg": 0.35, "F": 0.17}}, "structure": {"cell": {"a": 3.948, "b": 5.366, "c": 7.906, "alpha": 82.2, "beta": 88.35, "gamma": 82.29}, "sites": [["Na", "2i", 0.4972, 0.4966, 0.7517], ["Ag", "1a", 0, 0, 0], ["Hg", "1b", 0, 0, 0.5], ["F", "2i", 0.0552, 0.2587, 0.2869], ["F", "2i", 0.0687, 0.2173, 0.79], ["F", "2i", 0.4067, 0.7653, 0.971], ["F", "2i", 0.4419, 0.7597, 0.4667]], "relaxed_in": "r²SCAN", "starting_structure": "a calculated one from the Alexandria database"}, "ground_state": {"method": "r²SCAN", "program": "dft", "energy_above_hull_meV_per_atom": 17, "band_gap_eV": 0.95, "band_gap_with_spin_orbit_eV": 0.91, "magnetic_order": "ferromagnetic", "kind_of_order_is_decided_in_this_method": false}, "notes_on_the_results": {"notes": ["The valence top is in the majority spin, and the conduction bottom in the other.", "The gap with spin–orbit coupling is HSE06's, less the 0.03 eV that the coupling takes from the gap in r²SCAN on this structure.", "The remaining notes are on the crystal's structure and ground state.", "The magnetic order is undecided, since the lowest states are too close to rank with confidence."]}, "run_times": {"this_property": ["HSE06 single point with band energies (12 atoms, 64 k-points, bands at 3 k-points, spin-polarised): 23 s on 16 vCPUs (AMD EPYC)."]}}